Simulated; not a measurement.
{"formula": "WOCl3", "space_group": "P4_2/mnm", "property": "magnetic ground state among collinear orders", "method": {"name": "r²SCAN+U+rVV10 (U = 3 eV on W)", "program": "dft", "known_error": "On oxides and halides with a U in our tests, it told rightly whether a magnet has a net moment or is an antiferromagnet in 158 of 184, missed measured ordered moments by 0.3 μB on average, and gave an order to 10 of 11 that really have none. Its competing phases and elements may have used one too. Put on one zero, their energies agreed within 0.13 meV per atom in nine of ten, but about one magnetic run in fifty ended in another state."}, "notes": ["The moments are spins alone, and a site's is that within a sphere whose radius is about 0.4 of its atom's shortest bond. That holds only a third to three quarters of a 4d or 5d ion's spin.", "A label such as Cl2 counts that element's sites, in the structure's order.", "The values with spin–orbit coupling rest on a further run, with no atom moved and the spins started along c. All the others leave it out.", "The magnetic orders were compared without spin–orbit coupling, which is strong on W, and can change which is lowest.", "A U can give moments to a compound with one d electron that really has none, as it does the metal SrVO₃, and VO₂, whose ions really pair."], "caution": "Some of these results are doubtful; see the notes after them.", "structure": {"cell": {"a": 10.888, "c": 3.736}, "sites": [["W", "4f", 0.1213, 0.1213, 0], ["O", "4g", 0.391, 0.609, 0], ["Cl", "4g", 0.1086, 0.8914, 0], ["Cl", "8i", 0.1122, 0.3306, 0]], "relaxed_in": "r²SCAN+U+rVV10 (U = 3 eV on W)", "starting_structure": "a calculated one from the Materials Project"}, "values": {"magnetic_order": "antiferromagnetic", "kind_of_order_is_decided_in_this_method": false, "net_moment_μB_per_formula_unit": 0.0, "site_moments_μB": {"W": [0.4, -0.4], "O": [0.05, -0.05], "Cl2": [0.04, -0.04]}, "with_spin_orbit": {"sizes_of_spin_moments_μB": {"W": 0.39}}, "without_it_on_the_same_k_points": {"sizes_of_spin_moments_μB": {"W": 0.4}}, "list_of_orders": [{"order": "the ground state's order (spins opposed in none of the W–W pairs at 3.72 Å, none at 3.74 Å and all at 6.41 Å)", "energy_meV_per_magnetic_atom": -0.6}, {"order": "spins opposed in none of the W–W pairs at 3.72 Å, none at 3.74 Å and half at 6.41 Å", "energy_meV_per_magnetic_atom": -0.3}, {"order": "parallel spins", "energy_meV_per_magnetic_atom": 0}, {"order": "spins opposed in none of the W–W pairs at 3.72 Å, all at 3.74 Å and half at 6.41 Å", "energy_meV_per_magnetic_atom": 1.9}]}, "ground_state": {"method": "r²SCAN+U+rVV10", "program": "dft", "energy_above_hull_meV_per_atom": 0}, "notes_on_the_results": {"notes": ["By their coarse meshes of k-points, the list's energies can be several meV off.", "The magnetic order is undecided, since the lowest states are too close to rank with confidence. One of them has a net moment of 1.0 μB per formula unit, and the values are for another. Spins are parallel out to 5.28 Å, and opposed in all of the W–W pairs at 6.40 Å and in none at 7.47 Å. The spins form alternating (001) layers, 1.9 Å apart. The pairs that O bridges at over 140° are W–O–W at 3.74 Å (168°), all parallel.", "This is the lowest state found from 13 collinear starts. The list's distances and energies, per W, are from rougher runs with fewer k-points, on one structure close to the final one. With the two compared states relaxed and with the full k-points, this state lies 0.5 meV per W below parallel spins. The gap depends on the order: in r²SCAN+U+rVV10 and on the same k-points, another state, with a net moment of 1.0 μB per formula unit, has a gap that is 0.38 eV narrower. In the rougher runs, an opposed order at +1.9 meV per W has a gap in r²SCAN+U+rVV10 that is 0.44 eV wider than parallel spins'. The list leaves out further states, from +5.3 up.", "The electrons with a U may settle in several states, and this is the lowest that a search found in this cell.", "A U works against bonds between atoms of Mo or W, and favours moments in their place. In our tests the U stretched the Mo–Mo pairs of four halides 0.6 to 0.7 Å beyond their measured lengths, which r²SCAN alone missed by 0.2 to 0.3. It stretched two other crystals' by 0.2, and left several as they were. In this crystal, atoms of Mo or W have moments, and their polyhedra share edges or faces. Not all such neighbours really bond. But if these do, their moments, their couplings and the gap may be false, and a form with shorter bonds may be more stable. An oxide may also seem much more stable than it is: of 36 with such moments, the U lowered the energy above the hull in 28, and by over 100 meV per atom in 11.", "The gap in r²SCAN+U+rVV10 may be too narrow, but a U on Mo or W can also open a gap in a crystal that is really a metal."]}}